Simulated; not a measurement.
{"formula": "K2AcSbTe4", "space_group": "P2/m", "property": "Bader charges", "method": {"name": "r²SCAN+rVV10, with Bader's analysis of the density", "program": "our DFT code", "known_error": "In our tests on over 100 crystals, our DFT code's and VASP's mean charges of an element differed by 0.01 e in the median, and by about 0.3 e at most, in perchlorates, where our DFT code's match a calculation with all the electrons."}, "notes": ["Sites are numbered by element in the order of the structure's list, and are given only where an element's atoms differ by 0.05 e or more.", "A Bader charge is not an oxidation state: in a salt it's usually smaller, and in an alloy it also counts how the atoms share the space.", "Our own script averages the atoms' charges, and gives any maximum of the density on a bond between two like atoms of a non-metal or metalloid to those atoms.", "The values leave out spin–orbit coupling.", "The remaining notes are on the crystal's structure and ground state.", "The gap in r²SCAN+rVV10 is typically 20 to 30% too narrow, by our tests.", "With spin–orbit coupling a gap in r²SCAN+rVV10 is usually too narrow, so it needn't be nearer the real one than the gap without."], "structure": {"cell": {"a": 8.08, "b": 4.645, "c": 8.559, "beta": 108.24}, "sites": [["K", "1a", 0, 0, 0], ["K", "1e", 0.5, 0.5, 0], ["Ac", "1f", 0, 0.5, 0.5], ["Sb", "1g", 0.5, 0, 0.5], ["Te", "2m", 0.2583, 0, 0.723], ["Te", "2n", 0.2788, 0.5, 0.2868]], "relaxed_in": "r²SCAN+rVV10", "starting_structure": "a calculated one from the Alexandria database"}, "values": {"mean_charges_e": {"K": 0.79, "Ac": 1.9, "Sb": 0.75, "Te": -1.06}, "charges_of_unlike_sites_e": {"Te1": -1.16, "Te2": -0.96}, "mean_basin_volumes_Å3": {"K": 23.0, "Ac": 27.4, "Sb": 26.4, "Te": 51.4}}, "ground_state": {"method": "r²SCAN+rVV10", "program": "our DFT code", "energy_above_hull_meV_per_atom": 29, "magnetic_order": "none"}, "run_times": {"this_property": ["Our DFT code, r²SCAN+rVV10 single point with Bader charges (8 atoms, 140 k-points): 35 s on 4 vCPUs (AMD EPYC)."]}}